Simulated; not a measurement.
{"formula": "La2MnN3", "space_group": "Immm", "property": "relaxed structure and formation energy", "method": {"name": "r²SCAN", "program": "dft", "known_error": "On compounds other than oxides and halides in our tests, it missed measured formation enthalpies by 0.06 eV per atom and volumes by 1.6% on average. Its competing phases and elements may have used any of our builds. Put on one zero, their energies agreed within 0.13 meV per atom in nine of ten, but about one magnetic run in fifty ended in another state."}, "notes": ["A learned potential took the relaxation's first steps, and DFT finished it. No distortion of lower symmetry was looked for, except any that an order of spins or orbitals brings, so the crystal may be unstable against one.", "The hull is built from a list of measured and predicted phases of these elements, in the same method. Most of those were relaxed by a learned potential and then loosely by DFT, which in a few left the potential's cell as it was.", "In our tests the cohesive energies of 22 transition metals missed by 0.4 eV per atom on average, and a compound carries its elements' errors in proportion.", "A label such as N1 counts that element's sites, in the structure's order.", "Its gap is called direct or indirect in the zone of the magnetic cell, which is twice as large as the crystal's primitive cell and folds its bands.", "r²SCAN can choose the wrong magnetic order, or give one to a crystal that really has none."], "caution": "Some of these results are doubtful; see the notes after them.", "values": {"formation_energy_eV_per_atom": -1.276, "energy_above_hull_meV_per_atom": 0, "cohesive_energy_eV_per_atom": 5.52, "band_gap_eV": 0.17, "gap_is_direct": false, "least_direct_gap_eV": 0.34, "density_g_per_cm3": 6.8, "volume_Å3_per_atom": 15.25, "magnetic_order": "antiferromagnetic", "kind_of_order_is_decided_in_this_method": true, "net_moment_μB_per_formula_unit": 0.0, "dimensions_of_bonding": 3, "is_polar": false, "nearest_neighbours_Å": {"Mn–N": 1.96, "La–N": 2.5}, "neighbours": {"La": "7 N (1 at 2.50, 2 at 2.65 and 4 at 2.67 Å), 4 Mn at 3.29 Å and 9 La at 3.62 to 3.91 Å", "Mn": "4 N (2 at 1.96 and 2 at 2.03 Å) and 8 La at 3.29 Å", "N1": "2 Mn at 1.96 Å (180° apart) and 4 La at 2.65 Å", "N2": "1 Mn at 2.03 Å and 5 La (1 at 2.50 and 4 at 2.67 Å)"}, "shortest_distances_of_other_pairs_Å": {"Mn–Mn": 3.62}, "lowest_mixture_of_other_formulas": [{"formula": "LaMnN2", "space_group": "Pmmn", "share_of_atoms": 0.667, "formation_energy_eV_per_atom": -1.147, "structure_is_from": "our own calculations"}, {"formula": "LaN", "space_group": "I4mm", "share_of_atoms": 0.333, "formation_energy_eV_per_atom": -1.531, "structure_is_from": "our own calculations"}], "energy_above_that_mixture_meV_per_atom": -2}, "structure": {"cell": {"a": 3.624, "b": 3.911, "c": 12.909}, "sites": [["La", "4i", 0, 0, 0.3507], ["Mn", "2a", 0, 0, 0], ["N", "2d", 0.5, 0, 0.5], ["N", "4i", 0, 0, 0.1571]], "relaxed_in": "r²SCAN", "before_relaxation": {"source": "a guess, made by putting other elements into another crystal's structure, and relaxing or resizing it with learned potentials", "space_group": "Immm", "cell": {"a": 3.654, "b": 3.898, "c": 12.859}, "sites": [["La", "4i", 0, 0, 0.3535], ["Mn", "2a", 0, 0, 0], ["N", "2d", 0.5, 0, 0.5], ["N", "4i", 0, 0, 0.1561]]}}, "notes_on_the_results": {"notes": ["Through its 7 N, La shares faces with 2 La, edges with 7 La and 4 Mn, and corners with 6 La and 1 Mn. Through its 4 N, Mn shares edges with 8 La, and corners with 2 La and 2 Mn (Mn–N–Mn 180°).", "The formation energy is relative to double hcp La, antiferromagnetic δ-Mn (lower in r²SCAN than its usual form) and N₂ molecules.", "The LaN in the mixture lies 12 meV per atom below a measured form, which is in space group Fm-3m (COD 1537959).", "Another structure of this formula, one from Alexandria in space group C2/c, lies 10 meV per atom above the crystal.", "The relaxed crystal is itself among the listed phases, one built by analogy with a form of Ce₂MnN₃.", "Calculated moments can open a gap as narrow as this crystal's in one that is really a metal, as r²SCAN's do in TaSe₂, though a real gap may also be wider."]}, "run_times": {"relaxation_and_ground_state": ["The learned potential PET-OMat, first guess at the structure, which DFT may not use (6 atoms): 7 s on 4 vCPUs (Intel Xeon).", "r²SCAN single point, 8 runs (6 atoms): from 8 s (100 k-points, spin-polarised) to 15 s (576 k-points, spin-polarised, light settings) on 4 vCPUs (AMD EPYC), summing to 90 s.", "r²SCAN single point, 10 runs (spin-polarised): from 9 s (12 atoms, 256 k-points, light settings) to 29 s (24 atoms, 144 k-points, light settings) on 16 vCPUs (AMD EPYC), summing to 2.1 min.", "r²SCAN relaxation, 3 runs (spin-polarised): from 9 s (6 atoms, 400 k-points, 6 steps) to 19 s (12 atoms, 200 k-points, 7 steps) on 16 vCPUs (AMD EPYC), summing to 45 s.", "r²SCAN single point with band energies, 3 runs (12 atoms, 200 k-points, spin-polarised): from 11 s (bands at 25 k-points) to 25 s (bands at 199 k-points) on 16 vCPUs (AMD EPYC), summing to 59 s.", "Together these used 67 vCPU-minutes."]}}